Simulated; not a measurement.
{"formula": "GaI2", "space_group": "R3c", "property": "refractive index and optical absorption", "method": {"name": "r²SCAN+rVV10 by independent particles, moved to HSE06's gap, without excitons, local fields, phonons or spin–orbit coupling", "program": "dft", "known_error": "In our tests on 54 crystals with direct gaps over 1.2 eV, it missed the refractive index measured below the gap by 3% on average, while Abbe numbers were about a quarter too high, and absorption near the edge was often only half the measured."}, "notes": ["Local fields would lower the index and the absorption most for light polarised perpendicular to its chains. If p, d or f levels of I form a band edge, spin–orbit coupling mixes them, which can brighten a weak or forbidden transition, though not one that parity forbids.", "The onsets share the error of HSE06's gap. In our tests on 31 oxides and halides of Zn, Cd, Ga, In, Ge, Sn or Sb, HSE06's gap was nearly always narrower than the measured one, by 0.55 eV on average.", "Coordinates of k are in the reciprocal axes of the conventional cell.", "The remaining notes are on the crystal's structure and ground state.", "A real form can lie above another if it is made at high pressure or temperature. DFT can also misrank two forms, as r²SCAN puts rutile above anatase, and hcp Co above bcc.", "The gap of a halide in r²SCAN+rVV10 is typically 25 to 35% too narrow, by our tests."], "caution": "Some of these results are doubtful; see the notes after them.", "values": {"refractive_index_at_long_wavelengths": 2.25, "electronic_permittivity": 5.04, "refractive_index_at_589_nm": 2.38, "refractive_index_at_589_nm_by_polarisation": {"across c": 2.36, "along c": 2.41}, "birefringence_at_long_wavelengths": 0.045, "birefringence_at_589_nm": 0.055, "abbe_number": 12, "onset_of_direct_absorption_at_1_per_μm_eV": 3.11, "onset_above_band_gap_eV": 0.18, "onset_of_direct_absorption_at_10_per_μm_eV": 3.46, "direct_absorption_at_589_nm_per_μm": 0, "efficiency_of_an_ideal_solar_cell_0.5_μm_thick_by_direct_absorption_percent": 3.2}, "structure": {"cell": {"a": 25.233, "c": 7.542}, "sites": [["Ga", "18b", -0.0016, 0.1936, 0], ["Ga", "18b", 0.0125, 0.1626, 0.4968], ["I", "18b", -0.0037, 0.0943, 0.8958], ["I", "18b", 0.0774, 0.4053, 0.4047], ["I", "18b", 0.0784, 0.5098, 0.8441], ["I", "18b", 0.1674, 0.4117, 0.8826]], "relaxed_in": "r²SCAN+rVV10", "starting_structure": "a measured one from the Crystallography Open Database"}, "ground_state": {"method": "r²SCAN+rVV10", "program": "dft", "energy_above_hull_meV_per_atom": 14, "magnetic_order": "none"}, "notes_on_the_results": {"notes": ["Every transition is moved up by 0.55 eV, which makes the least direct gap 3.07 eV, as in HSE06. The band gap in HSE06 is 2.93 eV, and without phonons nothing is absorbed between the two.", "The transition across r²SCAN+rVV10's least direct gap, at a point near k = (0.88, 0.01, 0.22), is weak: its Kane energy 2|p|²/m is 0.18 eV, as a mean over polarisations (0.26 across c and 0.01 along c). That is summed over the 2 transitions within about 0.03 eV of the lowest. The first transition at that point whose mean Kane energy is 1 eV or more lies 1.37 eV higher.", "The polarisations' onsets lie close together: their spread, from where one reaches 1 per μm to where all do, is 0.04 eV.", "Up to 10 eV, the mean ε₂, smoothed by 0.1 eV, has peaks of 1.8 at 3.6 eV and 9.1 at 5.9 eV.", "Sunlight (AM1.5G) offers 2.3 mA/cm² above the band gap of 2.93 eV, of which a film 500 nm thick on a mirror, with no reflection at its front, absorbs 1.3 by direct transitions. With only the radiative loss of a perfect absorber with that gap, a film's efficiency would be 3.2%.", "Spin–orbit coupling, which is left out, narrows the least direct gap by 0.11 eV, and may move the onsets by as much.", "The remaining notes are on the crystal's structure and ground state.", "The crystal lies 14 meV per atom above another structure of this formula, one built by analogy with a form of GaIBr, in space group C2/m."]}, "run_times": {"this_property": ["HSE06 single point with band energies (36 atoms, 4 k-points, bands at 4 k-points): 5.0 min on 32 vCPUs (Intel Xeon).", "r²SCAN+rVV10 single point with independent-particle optics (36 atoms, 16 k-points, 513 bands, k·p interpolation between the k-points): 67 s on 16 vCPUs (AMD EPYC).", "r²SCAN+rVV10 single point with independent-particle optics (36 atoms, 16 k-points, 1 k-point for the optics, 90 empty bands): 60 s on 16 vCPUs (AMD EPYC).", "Together these used 3.2 vCPU-hours."]}}